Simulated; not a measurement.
{"formula": "RuS2", "space_group": "Pa-3", "property": "orbital make-up of the electronic states", "method": {"name": "r²SCAN, with Löwdin's projections of the states", "program": "our DFT code", "known_error": "In our tests on 61 crystals, our DFT code and VASP agreed within 0.05 eV on a centre and 1 point on a share nine times in ten, but another choice of orbitals often changes a share by 10 to 60% of itself, and typically moves a centre by 0.1 eV, or by 0.3 for an early metal's d and 0.7 for a metal's p."}, "notes": ["Our DFT code projects the states on free atoms' orbitals, made orthogonal by Löwdin's method, and our own script averages over energy, so counts and shares are approximate.", "A shell's centre is the mean energy of the middle 80% of its filled states, over all its element's atoms, and its marks are the means around their 10% and 90% points. Its count includes its share of the bonds, so a formally empty shell has one too.", "Energies are from the valence-band top, and states are counted down to −12 eV, or −17 for S 3p. A shell may have gaps between its marks, so its centre is a mean and needn't be a level. Weight in a distant band can pull a mark far out, and the centre too.", "The shares of the highest filled and the lowest empty state are means over any states that are degenerate with them. Those within 0.3 eV can differ, since a flatter band nearby can outweigh that state.", "The rest of the states lies in shells that aren't named, such as most elements' outer s, or in no orbital, as between the atoms. Most metals' empty p shells aren't projected on, so their neighbours' counts and shares take in part of that weight."], "values": {"filled_shells": {"Ru 4d": {"electrons_per_atom": 7.1, "centre_eV": -1.71, "lower_mark_eV": -5.4, "upper_mark_eV": -0.3}, "S 3p": {"electrons_per_atom": 4.2, "centre_eV": -4.4, "lower_mark_eV": -7.4, "upper_mark_eV": -1.3}}, "shares_within_0.3_eV_of_the_valence_band_top_percent": {"Ru 4d": 75, "S 3p": 21, "the rest": 4}, "shares_within_0.3_eV_of_the_conduction_band_bottom_percent": {"S 3p": 81, "Ru 4d": 6, "the rest": 13}, "shares_of_the_highest_filled_state_percent": {"Ru 4d": 80, "S 3p": 16, "the rest": 4}, "shares_of_the_lowest_empty_state_percent": {"S 3p": 87, "the rest": 13}}, "structure": {"cell": {"a": 5.632}, "sites": [["Ru", "4a", 0, 0, 0], ["S", "8c", 0.3878, 0.3878, 0.3878]], "relaxed_in": "r²SCAN", "starting_structure": "a measured one from the Crystallography Open Database"}, "ground_state": {"method": "r²SCAN", "program": "our DFT code", "energy_above_hull_meV_per_atom": 0, "magnetic_order": "none"}, "notes_on_the_results": {"notes": ["The remaining notes are on the crystal's structure and ground state.", "An estimate puts this formula's other structure higher. It rests on a stored DFT result in ABINIT's r²SCAN, shifted by a fit to the scale of our DFT code's r²SCAN. Only the shift depends on a structure that a learned potential relaxed.", "At its size, the gap in r²SCAN is typically 20 to 40% too narrow, by our tests, and can be under half the real one."]}, "run_times": {"this_property": ["Our DFT code, r²SCAN single point with density of states (12 atoms, 5×5×5 k-mesh, 10×10×10 k-mesh for the density of states): 6 s on 16 vCPUs (AMD EPYC)."]}}